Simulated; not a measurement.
{"formula": "Na3PaCl7", "space_group": "Cm", "property": "effective masses", "method": {"name": "r²SCAN+rVV10 without spin–orbit coupling or phonons, as the bare bands' conductivity masses, averaged over each edge's carriers at 300 K", "program": "The DFT code and BoltzTraP2 26.3.1"}, "notes": ["A carrier's mass is the harmonic mean over directions.", "The distance to the next band is the least at one k-point, among the states within 0.1 eV of the edge.", "A density-of-states mass is that of one band with both spins which would hold as many carriers.", "The moments are held in their order, which a real crystal may have lost at 300 K. Another order, even of nearly the same energy, can halve or double a heavy mass.", "Values are capped at 50 mₑ. A heavier mass is only rough, and the interpolation's noise can make it far too light.", "In reality an actinide's 5f bands are much changed by spin–orbit coupling and by correlation, which are left out, so the figures for any edge that is made of them are only a rough guide.", "Coordinates of k are in the reciprocal axes of the conventional cell.", "The remaining notes are on the crystal's structure and ground state.", "Few compounds of Pa have been made, so a missing competing phase is likelier than usual.", "A partly filled 5f shell has several states in r²SCAN, and a calculation can end in one that is up to 0.1 eV per atom above the lowest, with another gap and another ranking of the magnetic orders.", "r²SCAN puts the filled 5f levels of protactinium too high and the empty ones too low, so the real gap may be much wider than r²SCAN's, as it was by 1.5 to 2 eV in our tests of three dioxides.", "With spin–orbit coupling a gap in r²SCAN+rVV10 is usually too narrow, so it needn't be nearer the real one than the gap without.", "r²SCAN+rVV10 can choose the wrong magnetic order, or give one to a crystal that really has none."], "caution": "Some of these results are doubtful; see the notes after them.", "values": {"electron_mass_mₑ": "over 50", "electron_masses_by_direction_mₑ": {"at 18° from [101]": "over 50", "along b": "over 50", "at 5° from [10−1]": "over 50"}, "electron_density_of_states_mass_mₑ": 21, "effective_density_of_conduction_states_at_300_K_per_cm3": 2.3e+21, "conduction_bottom_at": "zone-boundary point k = (1, 0, −0.5)", "distance_to_the_next_conduction_band_of_its_spin_eV": 0.0, "distance_to_the_conduction_bottom_of_the_other_spin_eV": 0.45, "hole_mass_mₑ": "over 50", "hole_masses_by_direction_mₑ": {"along b": "over 50", "along [101]": "over 50", "at 13° from [10−1]": "over 50"}, "hole_density_of_states_mass_mₑ": 25, "effective_density_of_valence_states_at_300_K_per_cm3": 3.1e+21, "valence_top_at": "zone-boundary point k = (0.5, 0.5, −0.5)", "distance_to_the_next_valence_band_of_its_spin_eV": 2.21, "distance_to_the_valence_top_of_the_other_spin_eV": 2.22}, "structure": {"cell": {"a": 8.557, "b": 10.499, "c": 6.945, "beta": 114.64}, "sites": [["Na", "2a", 0, 0, 0], ["Na", "4b", 0.0669, 0.2537, 0.6012], ["Pa", "2a", 0.4966, 0, 0.0598], ["Cl", "2a", 0.1576, 0, 0.7309], ["Cl", "2a", 0.327, 0, 0.303], ["Cl", "2a", 0.6535, 0, 0.7997], ["Cl", "4b", 0.2287, 0.3414, 0.3448], ["Cl", "4b", 0.418, 0.2437, 0.8957]], "relaxed_in": "r²SCAN+rVV10", "starting_structure": "a calculated one from the Alexandria database"}, "ground_state": {"method": "r²SCAN+rVV10", "program": "dft", "energy_above_hull_meV_per_atom": 36, "magnetic_order": "ferromagnetic", "kind_of_order_is_decided_in_this_method": false}, "notes_on_the_results": {"notes": ["Electrons, whose edge lies at the zone-boundary point k = (1, 0, −0.5): 87 mₑ at 18° from [101], 100 along b and 380 at 5° from [10−1], with a harmonic mean of 120. Their density-of-states mass, that of one band with both spins which would hold as many carriers as all their valleys do, is 20.6 mₑ. At the edge's own wavevector, the next band of its spin lies 0.06 eV higher. Among the states within 0.1 eV of the edge, that vertical distance falls to zero. The other spin's edge lies about 0.45 eV higher.", "The valence band comes within 0.02 eV of its top at the zone-boundary point k = (1, 0, −0.5) too.", "Holes, whose edge lies at the zone-boundary point k = (0.5, 0.5, −0.5): 1700 mₑ along b, 2200 along [101] and 9700 at 13° from [10−1], with a harmonic mean of 2600. Their band comes within 0.02 eV of that edge at the zone-boundary point k = (1, 0, −0.5), where the gap counts as direct. Their density-of-states mass, that of one band with both spins which would hold as many carriers as all their valleys do, is 24.7 mₑ. At the edge's own wavevector, the next band of its spin lies 2.44 eV lower. Among the states within 0.1 eV of the edge, that vertical distance falls to about 2.21 eV. The other spin's edge lies about 2.22 eV lower.", "HSE06 puts the conduction bottom at zone-boundary point k = (0.5, 0.5, 0), so the electrons' masses may differ from these.", "HSE06 puts the valence top at zone-boundary point k = (0.5, 0.5, 0), so the holes' masses may differ from these.", "The gap of these bands, 1.11 eV, is well under HSE06's, 3.28, so their edges may be other states than the real ones, or have other shapes.", "The remaining notes are on the crystal's structure and ground state.", "The crystal's relaxation moved far from the starting structure.", "The ground state's moments on protactinium are the spins alone, without the orbital moments that spin–orbit coupling brings. The real moments on protactinium, and their order, may be quite different, or they may vanish.", "The magnetic order is undecided, since the lowest states are too close to rank with confidence."], "on_the_method": {"known_error": "We have no test on magnets or on bands as narrow as its electrons' and holes', whose masses depend strongly on the functional, and whose real carriers often hop as small polarons."}}, "run_times": {"this_property": ["r²SCAN+rVV10 single point with band energies, 5 runs (11 atoms, 144 k-points, spin-polarised): from 20 s (bands at 1 k-point) to 1.8 min (bands at 320 k-points) on 16 vCPUs (Intel Xeon), summing to 4.5 min.", "BoltzTraP2, band interpolation and Boltzmann transport (11 atoms, 6 bands, 64 irreducible k-points): 4 s on 4 vCPUs (AMD EPYC).", "Together these used 72 vCPU-minutes."]}}